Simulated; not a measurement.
{"what": "the Si 2p and O 1s XPS lines at a defect", "defect": "a dangling bond on Si, backed by two Si and one Ge", "place": "0.5 Å into the Si₀.₇₅Ge₀.₂₅ from interface 1, the upper (001) face of Si₀.₇₅Ge₀.₂₅ under SiO₂", "stack": "HfO₂/SiO₂ on Si₀.₇₅Ge₀.₂₅(001)", "series": ["XPS lines: the dangling bonds of one stack, in a stack of HfO₂/SiO₂ on Si₀.₇₅Ge₀.₂₅(001)", "XPS lines: the dangling bond left at site 104 in a stack of HfO₂/SiO₂ on Si(001), and in stacks of the same bonding, by the channel's share of Ge"], "model": "The clean cell has 289 atoms and is 10.9 × 10.9 Å in the plane. It repeats 16 Å of Si₀.₇₅Ge₀.₂₅, 6 Å of amorphous SiO₂, 10 Å of amorphous HfO₂ and 6 Å of amorphous SiO₂, with no vacuum. The cell is a periodic stack of 16 Å of Si₀.₇₅Ge₀.₂₅(001), at Si's r²SCAN lattice in the plane, and 10 Å of amorphous HfO₂, of about 9.5 g/cm³, with 6 Å of amorphous SiO₂ between them on each side. The alloy is ordered, and its outermost plane on each face is all Si. The channel's two faces have 24 Si–O and 4 Si–H bonds, and 2 Si–Si between their own atoms. The film has just enough oxygen to close every shell. The learned potentials NEP89 and PET-MAD melted the film and cooled it over about 160 ps, with restraints that kept the faces' chosen bonds, the layers and a small dipole, and kept it from crystallising. It was chosen from several such quenches for a clean gap and a weak field in the channel, in r²SCAN, as HfO₂/SiO₂ on Si(001), whose elements were then changed. r²SCAN made and undid 12 defects in it, to let it settle, and relaxed its atoms and its period. A real interface has many local structures, and this is only one model.", "method": "XPS binding energies by ΔSCF in VASP 6.6.1, with plane waves to 420 eV and PAW potentials, in the screened hybrid HSE06, the meta-GGA r²SCAN and the GGA PBEsol, each self-consistent. A binding energy is the total energy with one core electron taken from one atom, less the ground state's, with the atoms held. The valence electrons relax about the hole. The hole is spherical and has no spin, and the other core electrons are frozen, so there are no multiplets, spin–orbit splittings, satellites or widths. The structures were relaxed beforehand in our DFT code's HSE06. The runs have the one k-point (¼, ¼, ¼). The electron leaves the cell, and the hole's periodic images are removed by this study's own solution of Komsa and Pasquarello's model, with the layers' calculated optical permittivities. That leaves a lone hole at its nearest interface, with the thick layer on each side going on for ever, and with any layer of under 8.5 Å between them as it is. No layer has free carriers. The defect has the lowest form that a search found near its site, from starts that were built by rule or proposed by learned potentials. It's named as it was built, and its bonds show what it became. Only a few of the added and near atoms have a hole. Most near ones were picked for a bond to an added atom or for the largest change of their potential in our DFT code, so they aren't typical. Each charge has the spin that a search for lower electronic states found in our DFT code, and keeps it with the hole. Of the charges that stayed at the defect, those given are up to three that HSE06 has lowest as the Fermi level crosses the gap of Si₀.₇₅Ge₀.₂₅, with the one at its top, and the neutral one of a bare O vacancy. None under −4 was tried, and those over +4 only for some impurities and added protons. The defect's own images are removed by that model too, with static permittivities, and its cell is lined up with the clean stack at the far atoms. The PAW files are Ge_d_GW, H, Hf_sv_GW, O and Si_GW. VASP's warning from BRMIX comes once, as a charged cell's run starts from neutral atoms' densities, and is harmless there. Where mixing didn't settle, a run went on by direct minimisation, and any error from FEXCP is that first try's.", "known_errors": "Against measurements, this study's HSE06 values (r²SCAN's at metals) were off on average by 0.32 eV (28.4%) in 55 shifts of atoms at interfaces or defects (with the right sign in 50 of the 51 of 0.3 eV or more), 0.33 eV (12.1%) in 16 shifts between layers (with the right sign in 16 of the 16 of 0.3 eV or more) and 0.42 eV (42% of a typical shift of 1 eV) in 38 lines counted from another element's or from a metal's Fermi level. Our marks are 25% with nine right signs in ten for each of the first two groups, and 0.5 eV for the third. By those, the first misses. Without GeO₂'s values, whose miss led us to change Ge's PAW file, the first group was 0.29 eV (26.6%) off, and the first misses. 49 more measured values have no calculated one. A measured peak's assignment to a bonding is itself often inferred, and some were measured on another shell, as Ga's and Ge's 3d. Of the shifts in the first two groups, Si's 36 were 0.20 eV (10.8%) off; O's 12 were 0.50 eV (32.1%) off. As a test of the frozen core, HSE06's shifts between gas molecules were set against all-electron ΔSCF in PySCF: Si 2p was, on average over 5 shifts, 0.26 eV (12%) too large; O 1s was, on average over 15 shifts, 0.02 eV (1%) off. In r²SCAN, a cell of twice the area moved six shifts in three clean stacks by up to 0.04 eV (4% of a shift of 1 eV), and a 4 × 4 mesh of k-points by up to 0.01. A shift between two layers includes this model's interface dipole. Its error can only be judged from the band offsets, which have the functional's own error too. In our DFT code's HSE06 its barrier for holes from amorphous HfO₂ into amorphous SiO₂, as a mean over its interfaces, is 0.54 eV (53%) under the median of 2 laboratories' measurements. Over this study's defects the size checks average 0.02, 0.03 and 0.07 eV at charges 0, ±1 and ±2 (about 9, 3 and 6% of the initial-state changes), though far-reaching forms have none. At ±3 and ±4, where few have one, the correction for the defect's images averages 0.4 eV (25%). No higher charge has one, so those are the least sure. ", "notes": ["An unpaired electron splits the lines of the atoms that it lies on, and the values are of the mean.", "A hole and its periodic images can pull an empty level under the filled ones, and the lowest state then has electrons in that level, which sudden photoemission need not put there. Where that happened or was likely, or the run didn't settle, the value is instead that of the state which direct minimisation reaches from the ground state's orbitals, with no empty bands, of which VASP warns. That is so in r²SCAN and PBEsol for O212 in the clean stack, O247 in the clean stack and O142 in the clean stack.", "No value is given where it wasn't run, as r²SCAN's hole had drawn electrons into an empty level. That is so in HSE06 for Si93 in charge 0.", "No value is given where the hole pulls an empty level under the filled ones, and draws electrons into it, which sudden photoemission need not do. That is so in r²SCAN and PBEsol for Si93 in charge 0.", "No value is given where the far atoms' levels don't move as a lone hole would move them, so that its images can't be removed. That is so in PBEsol for O103 in charge 0."], "conventions": "A shift is positive where the binding energy is higher, and counts from a layer's mean line in the clean stack: Si 2p from that of the Si₀.₇₅Ge₀.₂₅ and O 1s from that of the amorphous SiO₂ between interfaces 1 and 2. A mean line is that of the layer's regular inner atoms, with their mean initial state and the mean screening of up to three of them. A shift's initial-state part is that of the core's Kohn–Sham level in the ground state, and its final-state part is the rest, which comes from how the hole is screened. Each binding energy is calculated as a difference from the same line in a gas, and put on an absolute scale by the measured Si 2p at 107.3 eV in SiH₄ (as given in Ozaki, arXiv:1607.05544, 2016) and O 1s at 539.9 eV in H₂O (as given in Huang, J. Chem. Theory Comput., 20, 7990, 2024). A shift uses no measured value. The valence edge of Si₀.₇₅Ge₀.₂₅ is its bulk's, at the layer's middle in the clean stack, in each functional's own bands, and a crystal's includes spin–orbit coupling. Its distance from this cell's last filled level is our DFT code's, with r²SCAN's for PBEsol. A measurement from the Fermi level is higher by that level's height over the edge. An IAO charge is an atom's charge in our DFT code's intrinsic atomic orbitals, in HSE06, without the hole. Atoms keep their numbers in the clean stack. A depth counts from the plane that divides two layers, which an interface's own atoms can lie on either side of. Interface 1 is the upper (001) face of Si₀.₇₅Ge₀.₂₅ under SiO₂. Interface 2 is the first interface of SiO₂ with HfO₂. Interface 3 is the second interface of SiO₂ with HfO₂. Interface 4 is the lower (001) face of Si₀.₇₅Ge₀.₂₅ under SiO₂. Added atoms follow the last. A change is an atom's binding energy with the defect, less its own in the clean stack. Places in Å count from the defect's centre, with z across the layers. A size check is what a cell of twice the area, relaxed again, would add to a line's initial-state part, going by the potential at that atom in our DFT code's HSE06. The values don't include it.", "mean_lines_of_the_clean_stack": [{"line": "Si 2p", "layer": "Si₀.₇₅Ge₀.₂₅", "inner_atoms": 48, "of_which_a_hole_counts_in_the_mean": 1, "shift_eV": "the zero", "Si 2p binding energy from the valence edge of Si₀.₇₅Ge₀.₂₅, eV": {"HSE06": 99.41, "r²SCAN": 99.54, "PBEsol": 99.83}, "standard_deviation_of_their_initial_state_shifts_in_PBEsol_eV": 0.08, "slope_of_the_layer's_initial_state_shifts_along_z_in_PBEsol_eV_per_nm": 0.04, "part of the line that is screening by the other layers, in the continuum model, eV": 0.02}, {"line": "Si 2p", "layer": "amorphous SiO₂ between interfaces 1 and 2", "inner_atoms": 9, "of_which_a_hole_counts_in_the_mean": 3, "shift_eV": {"HSE06": 3.74, "r²SCAN": 3.82, "PBEsol": 3.44}, "Si 2p binding energy from the valence edge of Si₀.₇₅Ge₀.₂₅, eV": {"HSE06": 103.14, "r²SCAN": 103.36, "PBEsol": 103.27}, "standard_deviation_of_their_initial_state_shifts_in_PBEsol_eV": 0.21, "slope_of_the_layer's_initial_state_shifts_along_z_in_PBEsol_eV_per_nm": -0.34, "part of the line that is screening by the other layers, in the continuum model, eV": -0.55}, {"line": "O 1s", "layer": "amorphous SiO₂ between interfaces 1 and 2", "inner_atoms": 14, "of_which_a_hole_counts_in_the_mean": 3, "shift_eV": "the zero", "O 1s binding energy from the valence edge of Si₀.₇₅Ge₀.₂₅, eV": {"HSE06": 532.23, "r²SCAN": 532.53, "PBEsol": 532.67}, "standard_deviation_of_their_initial_state_shifts_in_PBEsol_eV": 0.16, "slope_of_the_layer's_initial_state_shifts_along_z_in_PBEsol_eV_per_nm": -0.34, "part of the line that is screening by the other layers, in the continuum model, eV": -0.55}, {"line": "O 1s", "layer": "amorphous HfO₂", "inner_atoms": 27, "of_which_a_hole_counts_in_the_mean": 3, "shift_eV": {"HSE06": -1.34, "r²SCAN": -1.39, "PBEsol": -1.31}, "O 1s binding energy from the valence edge of Si₀.₇₅Ge₀.₂₅, eV": {"HSE06": 530.89, "r²SCAN": 531.14, "PBEsol": 531.36}, "standard_deviation_of_their_initial_state_shifts_in_PBEsol_eV": 0.23, "slope_of_the_layer's_initial_state_shifts_along_z_in_PBEsol_eV_per_nm": 0.02, "part of the line that is screening by the other layers, in the continuum model, eV": 0.01}, {"line": "Si 2p", "layer": "amorphous SiO₂ between interfaces 3 and 4", "inner_atoms": 8, "of_which_a_hole_counts_in_the_mean": 3, "shift_eV": {"HSE06": 3.93, "r²SCAN": 4.02, "PBEsol": 3.61}, "Si 2p binding energy from the valence edge of Si₀.₇₅Ge₀.₂₅, eV": {"HSE06": 103.34, "r²SCAN": 103.55, "PBEsol": 103.44}, "standard_deviation_of_their_initial_state_shifts_in_PBEsol_eV": 0.53, "slope_of_the_layer's_initial_state_shifts_along_z_in_PBEsol_eV_per_nm": -0.11, "part of the line that is screening by the other layers, in the continuum model, eV": -0.56}, {"line": "O 1s", "layer": "amorphous SiO₂ between interfaces 3 and 4", "inner_atoms": 16, "of_which_a_hole_counts_in_the_mean": 3, "shift_eV": {"HSE06": 0.05, "r²SCAN": 0.04, "PBEsol": 0.03}, "O 1s binding energy from the valence edge of Si₀.₇₅Ge₀.₂₅, eV": {"HSE06": 532.28, "r²SCAN": 532.57, "PBEsol": 532.7}, "standard_deviation_of_their_initial_state_shifts_in_PBEsol_eV": 0.33, "slope_of_the_layer's_initial_state_shifts_along_z_in_PBEsol_eV_per_nm": -0.11, "part of the line that is screening by the other layers, in the continuum model, eV": -0.55}], "the_same_atoms_in_the_clean_stack": [{"atom": "Si93", "place": "0.5 Å into the Si₀.₇₅Ge₀.₂₅ from interface 1", "bonds_angstrom": {"H104": 1.491, "Si82": 2.362, "Ge87": 2.412, "Si92": 2.435}, "iao_charge": 0.09, "Si 2p shift, eV": {"HSE06": 0.24, "r²SCAN": 0.24, "PBEsol": 0.17}, "parts_of_PBEsol's_shift_eV": {"initial_state": -0.01, "final_state": 0.18}}, {"atom": "O103", "place": "1.0 Å into the amorphous SiO₂ from interface 1", "bonds_angstrom": {"Si275": 1.635, "Si92": 1.67}, "bond_angles_degrees": [141], "iao_charge": -0.9, "O 1s shift, eV": {"HSE06": -0.68, "r²SCAN": -0.7, "PBEsol": -0.68}, "parts_of_PBEsol's_shift_eV": {"initial_state": 0.06, "final_state": -0.74}}], "with_the_defect": [{"charge": "0", "net_spin_moment_mu_B": 1, "hirshfeld_spins_in_dft's_HSE06": {"Si93": 0.59}, "Fermi levels at which our DFT code's HSE06 has it lowest of the charges that stayed at the defect, in eV over the valence edge of Si₀.₇₅Ge₀.₂₅ where that layer comes nearest, in a gap of 0.91 eV": [0.0, 0.57], "place": "0.5 Å into the Si₀.₇₅Ge₀.₂₅ from interface 1", "atoms_with_a_hole": [{"atom": "Si93", "which": "0.0 Å from the defect's centre", "place": "0.5 Å into the Si₀.₇₅Ge₀.₂₅ from interface 1", "bonds_angstrom": {"Si82": 2.346, "Ge87": 2.401, "Si92": 2.421}, "bond_angles_degrees": [107, 109, 112], "iao_charge": -0.02, "size_check_eV": 0.0}, {"atom": "O103", "which": "3.4 Å from the defect's centre", "place": "1.0 Å into the amorphous SiO₂ from interface 1", "bonds_angstrom": {"Si275": 1.634, "Si92": 1.667}, "bond_angles_degrees": [141], "iao_charge": -0.9, "O 1s shift, eV": {"HSE06": -0.7, "r²SCAN": -0.73}, "change_eV": {"HSE06": -0.02, "r²SCAN": -0.03}, "size_check_eV": 0.0}], "near_atoms_angstrom": {"Si93": [0.0, 0.0, 0.0], "Si82": [-0.75, 1.83, -1.26], "Ge87": [2.01, -0.86, -0.98], "Si92": [-1.79, -1.63, 0.0], "O103": [-2.57, -1.73, 1.48], "Ge79": [0.63, -2.19, -2.57], "Ge74": [-2.09, 0.61, -2.83], "Si84": [-0.81, -3.48, -1.14], "Si83": [-3.4, -0.79, -1.47], "Si90": [-2.4, 3.0, -0.11], "O98": [-3.47, 1.87, 0.39], "Si96": [3.22, -2.56, 0.3], "Si68": [-0.67, -0.82, -4.04], "Si77": [0.62, 3.23, -2.58], "Si78": [3.3, 0.48, -2.54], "O99": [2.02, -3.64, 0.55], "O105": [3.12, 2.7, 1.32]}, "PBEsol's initial-state changes of the near atoms' lines, with no hole, eV": {"Si93 2p": 0.13, "Si82 2p": 0.02, "Ge87 2p": 0.04, "Si92 2p": 0.0, "O103 1s": -0.02, "Ge79 2p": 0.03, "Ge74 2p": 0.0, "Si84 2p": 0.0, "Si83 2p": 0.0, "Si90 2p": 0.01, "O98 1s": 0.0, "Si96 2p": 0.0, "Si68 2p": 0.01, "Si77 2p": 0.0, "Si78 2p": 0.0, "O99 1s": 0.0, "O105 1s": -0.01}}, {"charge": "−1", "net_spin_moment_mu_B": 0, "Fermi levels at which our DFT code's HSE06 has it lowest of the charges that stayed at the defect, in eV over the valence edge of Si₀.₇₅Ge₀.₂₅ where that layer comes nearest, in a gap of 0.91 eV": [0.57, 0.91], "place": "0.1 Å into the Si₀.₇₅Ge₀.₂₅ from interface 1", "atoms_with_a_hole": [{"atom": "Si93", "which": "0.0 Å from the defect's centre", "place": "0.1 Å into the Si₀.₇₅Ge₀.₂₅ from interface 1", "bonds_angstrom": {"Si82": 2.394, "Si92": 2.451, "Ge87": 2.455}, "bond_angles_degrees": [97, 98, 102], "iao_charge": -0.27, "Si 2p shift, eV": {"HSE06": -1.17, "r²SCAN": -1.14, "PBEsol": -0.99}, "parts_of_PBEsol's_shift_eV": {"initial_state": -0.97, "final_state": -0.02}, "change_eV": {"HSE06": -1.41, "r²SCAN": -1.38, "PBEsol": -1.16}, "parts_of_PBEsol's_change_eV": {"initial_state": -0.96, "final_state": -0.2}, "size_check_eV": 0.01}, {"atom": "O103", "which": "3.4 Å from the defect's centre", "place": "1.0 Å into the amorphous SiO₂ from interface 1", "bonds_angstrom": {"Si275": 1.621, "Si92": 1.692}, "bond_angles_degrees": [140], "iao_charge": -0.91, "O 1s shift, eV": {"HSE06": -1.22, "r²SCAN": -1.21, "PBEsol": -1.11}, "parts_of_PBEsol's_shift_eV": {"initial_state": -0.38, "final_state": -0.73}, "change_eV": {"HSE06": -0.54, "r²SCAN": -0.51, "PBEsol": -0.43}, "parts_of_PBEsol's_change_eV": {"initial_state": -0.44, "final_state": 0.01}, "size_check_eV": -0.01}], "near_atoms_angstrom": {"Si93": [0.0, 0.0, 0.0], "Si82": [-0.78, 1.62, -1.59], "Si92": [-1.77, -1.65, -0.37], "Ge87": [1.84, -0.93, -1.33], "O103": [-2.64, -1.86, 1.06], "Si90": [-2.44, 2.86, -0.54], "Ge79": [0.59, -2.31, -2.97], "Ge74": [-2.14, 0.5, -3.21], "O98": [-3.56, 1.77, -0.02], "Si84": [-0.88, -3.56, -1.54], "Si83": [-3.44, -0.92, -1.86], "Si96": [3.12, -2.65, -0.13], "O105": [3.06, 2.59, 0.91], "O99": [1.96, -3.77, 0.13], "Si77": [0.51, 3.07, -2.95], "O101": [-2.06, 3.68, 0.82], "Si78": [3.2, 0.33, -2.92]}, "PBEsol's initial-state changes of the near atoms' lines, with no hole, eV": {"Si93 2p": -0.96, "Si82 2p": -0.41, "Si92 2p": -0.53, "Ge87 2p": -0.46, "O103 1s": -0.44, "Si90 2p": -0.3, "Ge79 2p": -0.35, "Ge74 2p": -0.35, "O98 1s": -0.29, "Si84 2p": -0.33, "Si83 2p": -0.32, "Si96 2p": -0.31, "O105 1s": -0.16, "O99 1s": -0.28, "Si77 2p": -0.26, "O101 1s": -0.2, "Si78 2p": -0.28}}], "agreement_of_the_functionals_on_the_changes": {"margin": 0.1, "all methods": {"on_each_atom's_sign": {"agree": 2, "disagree": 0, "too_close_to_tell": 1}, "on_each_pair's_order": {"agree": 3, "disagree": 0}}, "r²SCAN against HSE06": {"on_each_atom's_sign": {"agree": 2, "disagree": 0, "too_close_to_tell": 1}, "on_each_pair's_order": {"agree": 3, "disagree": 0}, "mean_difference": 0.0167, "mean_absolute_difference_as_percent_of_the_mean_size": 3.6, "mean_absolute_difference_in_changes_between_atoms_as_percent_of_their_mean_size": 2.9}, "PBEsol against HSE06": {"on_each_atom's_sign": {"agree": 2, "disagree": 0}, "on_each_pair's_order": {"agree": 1, "disagree": 0}, "mean_difference": 0.18, "mean_absolute_difference_as_percent_of_the_mean_size": 18.5, "mean_absolute_difference_in_changes_between_atoms_as_percent_of_their_mean_size": 16.1}}, "median minutes for one hole on 32 CPUs, with each functional starting from the last one's orbitals": {"PBEsol": 17.1, "r²SCAN": 12.7, "HSE06": 81.7}, "run_times": ["single points of the ground state in VASP, in PBEsol, then r²SCAN, then HSE06, 3 runs (288 to 289 atoms): 5,301 to 10,681 s each on 32 vCPUs (AMD EPYC, Intel Xeon).", "single points with a core hole in VASP, in PBEsol, then r²SCAN, then HSE06, 21 runs (288 to 289 atoms): 3,864 to 10,759 s each on 32 vCPUs (AMD EPYC, Intel Xeon).", "single points with a core hole and no empty bands in VASP, from PBEsol's ground state, in PBEsol, then r²SCAN, 3 runs (289 atoms): 1,570 to 3,064 s each on 32 vCPUs (AMD EPYC, Intel Xeon).", "single points with a core hole in VASP, in PBEsol, then r²SCAN (288 atoms): 3,695 s on 32 vCPUs (AMD EPYC)."]}